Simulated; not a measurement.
{"fragment": "SiHN(CH3)2", "formula": "SiC2H7N", "face": "MnP-type RhSi(011)", "about": "Part of a network of reactions for the thermal atomic layer deposition of RhSi on itself. The slab was cut from the crystal at rev-vdW-DF2's lattice (a = 5.570, b = 3.107, c = 6.393 Å), and is 7.0 Å thick, with its lowest 50% of atoms held and Si outermost. In rev-vdW-DF2 it had the lowest surface energy of 38 endings of 9 low-index faces that aren't polar, each in its smallest cell, at chemical potentials midway between those of the film's equilibria with its two neighbouring solids. In rev-vdW-DF2's tests of this slab with Cl, CO and an adatom, a finer k-mesh than the energies' moved an energy of adsorption by up to 0.02 eV (1.2%), and more held layers by 0.05 eV (3.8%), where the percentages are of those energies' mean size. The film is taken to be this form of the crystal, though it may grow in another, or be amorphous.", "method": "Plane-wave PAW DFT. rev-vdW-DF2 made the structures and vibrations, from starts that learned potentials proposed, and r²SCAN+rVV10, optB88-vdW and RPBE are single points on those structures. optB88-vdW is close kin to rev-vdW-DF2, so their agreement shows little, and RPBE has no dispersion, so it binds large fragments too weakly. A star marks what is adsorbed. Each fragment is alone in its cell on a clean face, where a film that grows is crowded and rough. Energies are electronic, with no zero-point energy unless they say so. The slab is Rh48Si48, with its lowest 48 atoms held, in a cell of 1.58 nm² by 25 Å, with a dipole correction. Its k-mesh is 2×2 shifted for structures and 2×2 shifted for energies, which are extrapolated from a Gaussian smearing of 0.2 eV. Each energy had a search for lower electronic states. rev-vdW-DF2's also tested for a magnet, and the other methods have spin only where it found one. Free molecules and solids were relaxed in rev-vdW-DF2 too, in cells and meshes of their own, and each method has one cutoff for them and the slab. Atoms count as bonded within 1.22 times the sum of their covalent radii plus 0.1 Å, and hollows of different stacking aren't told apart. Wavenumbers are with the slab held still, so by the reduced mass the stretch of a bond to one of its atoms is too low, by up to about half where that atom is much the lighter.", "search": "The learned potential PET-MAD relaxed 112 starts, which were made by docking it at random sites. It then tried 64 changes to the lowest. Another learned potential relaxed 144 more starts. DFT relaxed 4 of the proposed structures.", "known_errors": ["Against 9 binding energies of H, O and small molecules on Ru, Rh and Ir, derived from measurements, the mean absolute error was 0.33 eV (29% of the mean size) in rev-vdW-DF2, 0.49 (43%) in r²SCAN+rVV10, 0.33 (29%) in optB88-vdW and 0.29 (25%) in RPBE. In rev-vdW-DF2, all of them were too strong. RPBE's error is mostly that of NH₃ and two alkanes, which it binds too weakly or not at all. In rev-vdW-DF2, 7 differences between them of over 0.2 eV (0.61 on average) were 25% off, and 100% had the right sign. So rev-vdW-DF2 missed our pass mark (0.2 eV and 25%, with differences under 50% off and 85% right in sign). Trends between faces are barely tested. No measured case had a halogen, a precursor or a large ligand, or was on Mo or a compound.", "A random 75 early fragments were searched again, about three times as hard and from another seed. In rev-vdW-DF2 that found a state over 0.1 eV lower (3% of a mean formation energy) in 6 of them, by at most 0.8 eV. The larger ones among them had had about 50 to 65 starts on PET-MAD, where later ones have 112."], "first_starts_that_became_something_else_on_PET-MAD": {"SiN(CH3)2* + H*": 9}, "formation_energy_eV": {"reaction": "2 CH4(g) + NH3(g) + SiH4(g) → SiHN(CH3)2* + 4 H2(g)", "rev-vdW-DF2": -0.4, "r²SCAN+rVV10": -0.3, "optB88-vdW": -0.36, "RPBE": 1.14, "range": "1.54 eV, 280% of their mean size (0.10 eV without RPBE)", "signs": "differ, but only by RPBE's"}, "in_rev-vdW-DF2": {"bonded": "N to 1 Si; Si to 2 Rh and 1 Si", "bonds_to_the_slab_Å": {"N5–Si(s)": [1.96], "Si10–Rh(s)": [2.33, 2.34], "Si10–Si(s)": [2.83]}, "own_bonds_Å": {"C1–N5": 1.49, "N5–C6": 1.49, "N5–Si10": 1.93, "Si10–H11": 1.5}, "bader_charge_e": 0.25, "bader_charges_e": {"C1": 0.27, "N5": -1.5, "C6": 0.28, "Si10": 1.66}, "work_function_eV": {"clean": 4.84, "with_it": 4.18}, "d_band_centre_of_the_bonded_atoms_when_clean_eV": -2.06, "largest_move_of_a_slab_atom_Å": 0.21, "poses_and_their_eV_above_it_on_the_structures_mesh": [["N to 1 Si; Si to 2 Rh and 1 Si", 0.0], ["N to 1 Si; Si to 3 Rh and 2 Si", 0.22], ["N to 1 Si; Si to 2 Rh and 1 Si", 0.3], ["N to 1 Si; Si to 1 Rh and 2 Si", 0.33]], "structure_Å": "C1 0.00 0.00 2.51; H2 0.40 -0.74 1.80; H3 0.60 -0.02 3.43; H4 -1.04 -0.26 2.75; N5 0.06 1.36 1.90; C6 -0.49 2.35 2.87; H7 -1.53 2.09 3.11; H8 0.11 2.35 3.79; H9 -0.47 3.35 2.42; Si10 1.79 1.90 1.26; H11 2.25 2.65 2.48; Si(s) -0.79 1.57 0.15; Rh(s) 1.15 2.80 -0.79; Rh(s) 3.12 0.83 -0.34"}, "run_times": ["a search for a fragment's poses with the learned potential PET-MAD (107 atoms): 839 s on 16 vCPUs (Intel Xeon).", "relaxations with a learned potential, and not DFT (107 atoms): 25 s on one shared H100.", "rev-vdW-DF2 relaxation of a slab, 5 runs (96 to 107 atoms): 34 to 219 s each on 16 vCPUs (AMD EPYC, Intel Xeon).", "rev-vdW-DF2 single point on a slab, with a search for lower electronic states, 3 runs (96 to 107 atoms): 30 to 303 s each on 16 vCPUs (AMD EPYC).", "r²SCAN+rVV10 single point on a slab, with a search for lower electronic states, 2 runs (96 to 107 atoms): 138 to 144 s each on 16 vCPUs (AMD EPYC).", "optB88-vdW single point on a slab, with a search for lower electronic states, 2 runs (96 to 107 atoms): 26 to 40 s each on 16 vCPUs (AMD EPYC).", "RPBE single point on a slab, with a search for lower electronic states, 2 runs (96 to 107 atoms): 19 to 33 s each on 16 vCPUs (AMD EPYC).", "rev-vdW-DF2 force constants of an adsorbate by finite differences in the DFT code, 2 runs (107 atoms): 589 to 865 s each on 16 vCPUs (AMD EPYC)."]}